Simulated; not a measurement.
{"property": "capture of carriers at a defect's level", "host": "α-quartz SiO₂", "formula": "SiO2", "space_group": "P3_221", "defect": "B on a site of Si next to S on a site of O", "symbol": "B_Si–S_O", "level": "(+3/+2)", "series": ["Capture at the levels of B_Si–S_O in α-quartz SiO₂", "Capture at the (+3/+2) level of B_Si in α-quartz SiO₂, alone and with a neighbouring defect", "Capture at the (+3/+2) level of S_O in α-quartz SiO₂, alone and with a neighbouring defect"], "method": "Every value is calculated by DFT, and not measured, in our plane-wave PAW DFT code. Each is under its method's name: the screened hybrid HSE06; DD-r²SCAN, which is r²SCAN with a share of 1/ε∞ = 0.417 of unscreened exact exchange; the middle-range hybrid HISS; or plain r²SCAN, whose gap is too narrow. The cell has 144 sites, on r²SCAN's lattice, with one mean-value k-point and smooth cutoffs centred on 510 eV (HSE06 and HISS) and 540 eV (DD-r²SCAN and r²SCAN). Each charge's start came from a search of many sites, shapes and spins in r²SCAN and HSE06, on an earlier build. HSE06 relaxed those starts. To find two states that a downhill path joins, one charge's structure is then given the other charge and relaxed. Each method relaxed both states at those spins, and followed each along the line through the minima, with closed shells kept unpolarised. Lower electronic states were searched for at both minima's structures, and not at the other points. The points take a looser SCF tolerance than the default, which moved a test's energy by under 0.2 meV. Where the carrier leaves its orbital on the defect, the difference of the two curves is extended as a straight line. Levels have Kumagai and Oba's correction (Phys. Rev. B 89, 195205), and count from that method's own band edges. The ions beyond the cell are added, as a second vibration that a point charge displaces, to the relaxation energies, Huang–Rhys factors, light, barriers and cross-sections. Cross-sections follow Alkauskas, Yan and Van de Walle (Phys. Rev. B 90, 075202), on each method's anharmonic curves. All take HSE06's electron–phonon coupling with the bands within 26 meV of the edge, uncorrected for the cell's charge, and a point charge's Sommerfeld factor at HSE06's harmonic mean mass. That analysis is by our own code. There is no spin–orbit coupling, dispersion term, vibrational entropy or narrowing of the gap by vibrations.", "lab_check": {"result": "This kind missed most of the marks that were set before it was compared with measurements. Only its levels passed. The figures are HSE06's, mostly for Si, Ge and GaN, and no gate oxide or silicon nitride was checked.", "levels": "Passed in HSE06 and DD-r²SCAN, and missed in the other two. 55 of 57 were found, and missed by 0.13 eV on average (10% of the gap), and by up to 0.67. DD-r²SCAN's missed by 0.13, HISS's by 0.18 and r²SCAN's by 0.28. Differences within a host missed by 0.14 eV, which is 90% of their mean size, though those over 0.2 eV had the right sign in 93% of pairs. The only three in oxides (Ga₂O₃ and ZnO) were all about 0.4 eV too shallow (34 to 71% of their depth). HSE06's gaps of GaN and AlN are 8% too narrow, and the other hybrids' 5 to 16% too wide. Oxides' gaps may be further off.", "relaxation_energies": "Missed. 20 were too large by 0.17 eV on average (53% of the measured mean), as an offset and not a factor, and the other hybrids' were larger still. In GaN about 0.07 eV of that comes from how the measured ones are defined. Changes within a host were good to 28%, and those over 0.1 eV had the right sign in 96% of pairs. Ten phonon energies were 37% too low, largely as they leave out the ions beyond the cell.", "light": "Missed. All 16 energies were too low, by 0.45 eV on average (17%; DD-r²SCAN's missed by 12% and HISS's by 11%) and by up to 1.3 in ZnO, though changes over 0.2 eV within a host all had the right sign. Ten widths in GaN were within 11% on average, but their order was unreliable.", "cross_sections": "Missed badly. 30 of 44 got a value. The 16 that release under three times their relaxation energy were off by a median factor of 10, and by up to 10⁵. The other 14 were off by a median factor of about 6,000, and by up to 10¹⁰ or more, nearly all too low, as were all 7 at attractive centres.", "barriers": "Missed. The cross-sections' own had a value for only 11, which missed by 0.02 eV on average, or as much as their size. Of the 16 classical barriers on the curves, 8 were under 0.1 eV, and the rest were 0.12 to 2.3 eV. So a high barrier or a small cross-section here doesn't show that the real capture is slow."}, "known_error": "A random sample, of 69 levels of 25 defects, was repeated in HSE06 in a cell about twice as large, at one k-point. In gaps over 2 eV the levels moved by 0.3% of the gap on average, the relaxation energies by 1.5% of their mean and the barriers by 5% of theirs. In narrower gaps those were 1.3%, 7% and 27%, the last mostly in a few cases. Cross-sections typically moved under twofold, but at worst by over 10⁵ (in Ge). By the later, fuller set of those repeats, about one in nine distances between the minima, and one in seven Huang–Rhys factors, moved by 10% or more. Searching 26 crossings in all coordinates changed their barriers by about 20% of their mean, and lowered 5 by over 0.1 eV. In a small cell, VASP's HSE06 repeated 172 sums of the two relaxation energies to 0.3% of their mean in the wider gaps, and to 0.5% in the narrower. In one more it ended in another electronic state, and was 55% higher. A barrier that rests on an extended curve is rough. Searching 61 defects again, with three times the random moves, found a lower state at 7 of their 183 stable charges (4%).", "definitions": "Q is the mass-weighted distance along the straight line from the higher charge's minimum (x = 0) to the lower's (x = 1). A charge's relaxation energy is its energy at the other's structure above its own minimum. Its phonon energy is from the cell's curvature along Q about that minimum, and its Huang–Rhys factor counts the phonons in its relaxation. A barrier on the curves is the least classical energy at which the two states meet, with the carrier at its band's edge. Tunnelling or a crossing off the line can make a real activation energy far lower, and a repulsive centre's field adds to it. Marcus's is (released − λ)²/4λ, for the mean relaxation energy λ, where the two are within twofold. A capture is inverted if it releases more than the final charge's relaxation energy. Light's energies are vertical ones, between the level and that band's edge. They're given where they lie in the gap and both charges keep the carrier on the defect, and don't show that it glows. A width is at half height, for a Gaussian. It takes one vibration along the line for all those in the cell, and so is narrower than they would give wherever soft and stiff ones both take part. A cross-section is for direct capture by many phonons alone, into one final structure, and is the coefficient over √(3kT/m), with the density-of-states mass. It leaves out capture through excited or hydrogen-like states, other vibrations, Auger capture and light, so a real one can be far larger. The carrier is taken to be in its band, though many oxides trap holes by themselves. A host's atom between the sites, with an empty site beside it, has sometimes just swung aside by about 1 Å, with its bonds whole. A small v is a vacancy.", "notes_with_values_in_HSE06_unless_they_name_another_method": ["Some of these results are doubtful; see the notes after them."], "band_gap_eV": {"HSE06": 7.82, "DD-r²SCAN": 10.58, "HISS": 8.97, "r²SCAN": 6.61}, "level_above_valence_band_eV": {"HSE06": 0.39, "DD-r²SCAN": 1.86, "HISS": 0.99, "r²SCAN": -0.57}, "distance_between_the_minima_u½Å": {"HSE06": 6.37, "DD-r²SCAN": 6.73, "HISS": 6.63, "r²SCAN": 6.1}, "longest_move_of_an_atom_Å": {"HSE06": 0.59, "DD-r²SCAN": 0.6, "HISS": 0.59, "r²SCAN": 0.58}, "part_of_each_relaxation_energy_from_ions_beyond_the_cell_eV": 0.33, "states": [{"charge": 3, "net_spin_μB": 0, "structure_in_HSE06": "One S lies between the sites, with 2 O at 1.55 to 1.75 Å. One B lies between the sites, with 3 O at 1.32 to 1.53 Å. A 4-fold site of Si is empty, 2.07 Å from the S and 1.97 Å from the B. A 2-fold site of O is empty, 1.50 Å from the S and 3.32 Å from the B. The two empty sites are 1.62 Å apart. Those two atoms are 3.97 Å apart.", "relaxation_is_a_rough_one_from_an_extended_curve_in": "r²SCAN", "relaxation_energy_eV": {"HSE06": 2.06, "DD-r²SCAN": 2.5, "HISS": 2.43, "r²SCAN": 1.49}, "phonon_energy_meV": {"HSE06": 43, "DD-r²SCAN": 46, "HISS": 47, "r²SCAN": 38}, "Huang_Rhys_factor": {"HSE06": 43.0, "DD-r²SCAN": 49.0, "HISS": 47.0, "r²SCAN": 33.0}}, {"charge": 2, "net_spin_μB": 1, "structure_in_HSE06": "One S lies between the sites, with 1 O at 1.58 Å and 1 Si at 2.37 Å. One B lies between the sites, with 3 O at 1.33 to 1.52 Å. A 4-fold site of Si is empty, 1.56 Å from the S and 2.04 Å from the B. The two empty sites are 1.62 Å apart. Those two atoms are 3.53 Å apart.", "relaxation_energy_eV": {"HSE06": 3.76, "DD-r²SCAN": 4.25, "HISS": 4.16, "r²SCAN": 3.51}, "phonon_energy_meV": {"HSE06": 22, "DD-r²SCAN": 23, "HISS": 22, "r²SCAN": 22}, "Huang_Rhys_factor": {"HSE06": 160.0, "DD-r²SCAN": 180.0, "HISS": 170.0, "r²SCAN": 140.0}}], "electron_capture": {"reaction": "B_Si–S_O(+3) + e⁻ → B_Si–S_O(+2)", "centre": "attractive", "energy_released_eV": {"HSE06": 7.43, "DD-r²SCAN": 8.72, "HISS": 7.98, "r²SCAN": 7.18}, "barrier_rests_on_an_extended_curve_in": "HSE06, DD-r²SCAN, HISS and r²SCAN", "barrier_on_the_curves_eV": {"DD-r²SCAN": "over 2.5", "r²SCAN": "1.9 to over 2.5, by where the extension begins"}, "Marcus's_barrier_eV": {"HSE06": 1.75, "DD-r²SCAN": 2.11, "HISS": 1.67}, "emitted_light_eV": {"HSE06": 3.66, "DD-r²SCAN": 4.47, "HISS": 3.82, "r²SCAN": 3.66}, "its_width_at_0_K_eV": {"HSE06": 0.86, "DD-r²SCAN": 0.87, "HISS": 0.88, "r²SCAN": 0.88}, "doubts_on_the_cross_section": "An attractive centre often captures much faster through its hydrogen-like states.", "direct_multiphonon_cross_section_at_300_K_cm²": {"HSE06": "under 1e-24", "DD-r²SCAN": "under 1e-24", "HISS": "under 1e-24"}, "in_HSE06": {"coupling_eV_per_u½Å": 0.0061, "coupling_taken_at": "B_Si–S_O(+2)", "Sommerfeld_factor_at_300_K": 76.0}}, "hole_capture": {"reaction": "B_Si–S_O(+2) + h⁺ → B_Si–S_O(+3)", "centre": "repulsive", "energy_released_eV": {"HSE06": 0.39, "DD-r²SCAN": 1.86, "HISS": 0.99, "r²SCAN": -0.57}, "Marcus's_barrier_eV": {"HSE06": 0.54, "DD-r²SCAN": 0.17, "HISS": 0.4}, "absorbed_light_that_frees_the_carrier_eV": {"HSE06": 4.16, "DD-r²SCAN": 6.11, "HISS": 5.15, "r²SCAN": 2.94}, "no_cross_section": "No usable electron–phonon coupling was obtained."}, "agreement_between_methods": {"the_level_lies": {"in the gap's lower half": "HSE06, DD-r²SCAN and HISS", "outside the gap": "r²SCAN"}, "the_lower_barrier_on_the_curves_is": {"the hole's": "HSE06, DD-r²SCAN and HISS"}, "the_electron's_capture_is": {"inverted": "HSE06, DD-r²SCAN, HISS and r²SCAN"}, "the_hole's_capture_is": {"not inverted": "HSE06, DD-r²SCAN, HISS and r²SCAN"}, "range_of_λ_among_the_hybrids_as_percent_of_its_mean": 14}, "atoms_in_HSE06": {"orbital_that_takes_the_carrier": "By Löwdin's projections at x = 0.4 and one k-point, which can make like atoms differ, it has 60% on S1 (mostly p), 17% on O5 (mostly p) and 13% on O4 (mostly p), and 0% on the half of the atoms that is furthest from the defect.", "bonds_and_near_distances_that_change_most_Å_from_+3_to_+2": ["O5–S1 1.750 → 2.831", "Si1–S1 2.681 → 2.369", "Si2–O5 1.815 → 1.621", "Si3–O5 1.786 → 1.617", "Si4–O8 1.649 → 1.615", "Si2–O6 1.574 → 1.608"], "columns": "atom | place at x = 0, in Å from the defect's middle | move to x = 1, in Å | moments at x = 0 and 1, in μB | Bader charges likewise", "nearest_atoms": ["S1 | -0.52 -1.66 0.27 | 0.07 0.54 0.01 | 0.00 0.68 | 1.25 0.62", "B1 | 1.31 1.75 -0.64 | 0.01 0.06 0.00 | 0.00 0.00 | 2.43 2.43", "O1 | 0.07 1.82 -1.11 | 0.01 0.05 0.00 | 0.00 0.00 | -1.65 -1.65", "O2 | 1.71 0.81 0.21 | 0.03 0.07 0.02 | 0.00 0.02 | -1.65 -1.65", "O3 | 2.34 2.78 -1.10 | 0.00 0.05 -0.02 | 0.00 0.00 | -1.68 -1.69", "O4 | -0.30 -1.42 -1.25 | 0.03 0.27 -0.04 | 0.00 0.18 | -1.40 -1.36", "Si1 | -2.52 -0.26 1.38 | 0.13 0.07 -0.12 | 0.00 0.02 | 3.20 3.21", "O5 | -0.98 -3.34 0.38 | 0.09 -0.57 -0.14 | 0.00 0.03 | -1.43 -1.67", "O6 | 0.38 -3.16 2.56 | -0.12 0.03 -0.11 | 0.00 0.00 | -1.67 -1.68", "Si2 | 0.16 -4.25 1.45 | -0.03 -0.10 -0.04 | 0.00 0.00 | 3.33 3.35", "Si3 | -2.43 -4.05 -0.39 | 0.08 -0.14 0.00 | 0.00 0.00 | 3.33 3.35", "O7 | -1.92 -5.27 -1.26 | -0.31 -0.11 -0.22 | 0.00 0.00 | -1.67 -1.67", "O8 | -0.62 -5.53 1.95 | 0.22 -0.14 0.20 | 0.00 0.00 | -1.66 -1.67", "Si4 | -1.37 -6.20 3.26 | 0.05 -0.03 0.09 | 0.00 0.00 | 3.35 3.35"]}, "curves_in_HSE06": {"columns": "x | Q in u½Å | the cell's energy in eV above its own minimum, of B_Si–S_O(+3) | of B_Si–S_O(+2). Brackets mark a point that the curve leaves out, as one charge's electrons are changing their state there or before it, and a dash one that wasn't obtained.", "points": ["-0.38 | -2.44 | 2.677 | –", "-0.31 | -1.97 | 1.455 | –", "-0.22 | -1.42 | 0.618 | –", "-0.18 | -1.14 | 0.365 | (5.030)", "0.00 | 0.00 | 0.000 | 3.432", "0.20 | 1.27 | 0.212 | 1.939", "0.40 | 2.55 | 0.604 | 0.981", "0.60 | 3.82 | 1.008 | 0.406", "0.80 | 5.10 | 1.381 | 0.097", "1.00 | 6.37 | 1.728 | 0.000", "1.24 | 7.89 | (2.150) | 0.132", "1.51 | 9.62 | (2.770) | 0.597", "1.78 | 11.35 | (3.651) | 1.405", "2.06 | 13.12 | – | 2.615"]}, "host_crystal": {"primitive_cell_Å": ["4.9192 0.0000 0.0000", "-2.4596 4.2602 0.0000", "0.0000 0.0000 5.4160"], "supercell_matrix": [[-2, 1, 0], [-2, -3, 0], [2, 1, 2]], "nearest_image_Å": 13, "means_over_directions_in_r²SCAN": {"optical_permittivity": 2.4, "static_permittivity": 4.5, "mean_longitudinal_optical_phonon_meV": 124}, "masses_of_one_band_and_valley_in_HSE06": {"electron": {"density_of_states": 0.49, "harmonic_mean": 0.49}, "hole": {"density_of_states": 4.2, "harmonic_mean": 3.0}}}, "notes_on_the_results": {"notes_with_values_in_HSE06_unless_they_name_another_method": ["In B_Si–S_O(+3), S has left its site.", "In B_Si–S_O(+3), B has left its site.", "The search for starts, in HSE06 or r²SCAN, met a state well under its own lowest B_Si–S_O(+3), at this charge or another, in which the host had rearranged further or another defect had formed. That state wasn't taken as a start.", "At the other charge's structure B_Si–S_O(+3) has a lower electronic state than the one whose values are given: by 0.19 eV in DD-r²SCAN (net spin 0 μB) and 0.09 eV in HISS (net spin 0 μB).", "In B_Si–S_O(+2), S has left its site.", "In B_Si–S_O(+2), B has left its site.", "In HSE06, DD-r²SCAN, HISS and r²SCAN the charge correction of B_Si–S_O(+3) is large or fits poorly, so the level is less sure.", "In r²SCAN the level lies outside the gap, so one of the two charges would give up its carrier to a band.", "A level that involves a strongly relaxed state can depend on the cell. "]}, "run_times": ["HSE06 relaxation and search for lower electronic states in our DFT code, 3 runs (144 atoms): 17 to 26 s each on one H100.", "HSE06 in our DFT code: both charges' relaxations, the points of both curves, and the searches for lower electronic states (144 atoms): 169 s on one H100.", "HSE06 relaxation of the perfect supercell, and band edges in the primitive cell, in our DFT code (144 atoms): 15 s on one H200.", "HSE06 electron–phonon couplings with the band edges in our DFT code (144 atoms): 107 s on one H100.", "DD-r²SCAN in our DFT code: both charges' relaxations, the points of both curves, and the searches for lower electronic states (144 atoms): 221 s on one H100.", "DD-r²SCAN relaxation of the perfect supercell, and band edges in the primitive cell, in our DFT code (144 atoms): 14 s on one H200.", "HISS in our DFT code: both charges' relaxations, the points of both curves, and the searches for lower electronic states (144 atoms): 203 s on one H100.", "HISS relaxation of the perfect supercell, and band edges in the primitive cell, in our DFT code (144 atoms): 24 s on one H200.", "r²SCAN in our DFT code: both charges' relaxations, the points of both curves, and the searches for lower electronic states (144 atoms): 612 s on 32 vCPUs (AMD EPYC 9755).", "r²SCAN relaxation of the perfect supercell, and band edges in the primitive cell, in our DFT code (144 atoms): 10 s on 32 vCPUs (AMD EPYC)."]}